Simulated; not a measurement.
{"formula": "BaAu6Sb2", "space_group": "P4/mmm", "property": "relaxed structure and formation energy", "method": {"name": "r²SCAN", "program": "dft", "known_error": "On compounds other than oxides and halides in our tests, it missed measured formation enthalpies by 0.06 eV per atom and volumes by 1.6% on average. Its competing phases and elements may have used any of our builds. Put on one zero, their energies agreed within 0.13 meV per atom in nine of ten, but about one magnetic run in fifty ended in another state."}, "notes": ["A learned potential took the relaxation's first steps, and DFT finished it. No distortion of lower symmetry was looked for, except any that an order of spins or orbitals brings, so the crystal may be unstable against one.", "The values with spin–orbit coupling rest on a further run, with no atom moved. All the others leave it out.", "The hull is built from a list of measured and predicted phases of these elements, in the same method. Most of those were relaxed by a learned potential and then loosely by DFT, which in a few left the potential's cell as it was.", "In our tests the cohesive energies of 22 transition metals missed by 0.4 eV per atom on average, and a compound carries its elements' errors in proportion.", "The states at the Fermi level are averaged over about 0.1 eV.", "A label such as Au1 counts that element's sites, in the structure's order.", "The formation energy is relative to bcc Ba, fcc Au and rhombohedral Sb.", "Our list of phases has no other structure of this formula, so none was compared."], "values": {"formation_energy_eV_per_atom": -0.311, "energy_above_hull_meV_per_atom": 62, "cohesive_energy_eV_per_atom": 3.38, "band_gap_eV": 0.0, "states_at_fermi_level_per_eV_per_atom": 0.25, "unenhanced_sommerfeld_coefficient_mJ_per_K2_per_mol_of_atoms": 0.58, "density_g_per_cm3": 12.34, "volume_Å3_per_atom": 23.37, "magnetic_order": "none", "formation_energy_with_spin_orbit_eV_per_atom": -0.302, "band_gap_with_spin_orbit_eV": 0.0, "states_at_fermi_level_with_spin_orbit_per_eV_per_atom": 0.26, "dimensions_of_bonding": 3, "is_polar": false, "nearest_neighbours_Å": {"Au–Sb": 2.76, "Au–Au": 2.88, "Ba–Sb": 3.73}, "neighbours": {"Ba": "8 Sb at 3.73 Å and 8 Au at 3.85 Å", "Au1": "12 Au (8 at 2.88 and 4 at 3.36 Å) [distorted cuboctahedron]", "Au2": "12 Au (8 at 2.88 and 4 at 3.36 Å) and 2 Sb at 3.03 Å", "Au3": "2 Sb at 2.76 Å, 9 Au (4 at 2.88, 1 at 3.26 and 4 at 3.36 Å) and 2 Ba at 3.85 Å", "Sb": "5 Au (4 at 2.76 and 1 at 3.03 Å), 1 Sb at 3.27 Å and 4 Ba at 3.73 Å"}, "lowest_mixture_of_other_formulas": [{"formula": "BaAu2Sb2", "space_group": "P2_1/m", "share_of_atoms": 0.556, "formation_energy_eV_per_atom": -0.671, "structure_is_from": "the Materials Project"}, {"formula": "Au", "share_of_atoms": 0.444}], "energy_above_that_mixture_meV_per_atom": 62}, "structure": {"cell": {"a": 4.749, "c": 9.325}, "sites": [["Ba", "1a", 0, 0, 0], ["Au", "1b", 0, 0, 0.5], ["Au", "1d", 0.5, 0.5, 0.5], ["Au", "4i", 0, 0.5, 0.325], ["Sb", "2h", 0.5, 0.5, 0.1751]], "relaxed_in": "r²SCAN", "before_relaxation": {"source": "a calculated one from the Alexandria database", "space_group": "P4/mmm", "cell": {"a": 4.816, "c": 9.292}, "sites": [["Ba", "1a", 0, 0, 0], ["Au", "1b", 0, 0, 0.5], ["Au", "1d", 0.5, 0.5, 0.5], ["Au", "4i", 0, 0.5, 0.3237], ["Sb", "2h", 0.5, 0.5, 0.1741]]}}, "notes_on_the_results": {"notes": ["No lower state came from starting with parallel or opposed spins."]}, "run_times": {"relaxation_and_ground_state": ["The learned potential PET-MAD, first guess at the structure, which DFT may not use (9 atoms): 19 s on 4 vCPUs (AMD EPYC).", "r²SCAN single point, 11 runs: from 11 s (9 atoms, 75 k-points, spin-polarised) to 59 s (18 atoms, 72 k-points, spin-polarised, light settings) on 4 vCPUs, summing to 6.0 min.", "r²SCAN relaxation (9 atoms, 192 k-points, 6 steps): 28 s on 4 vCPUs (Intel Xeon).", "r²SCAN single point with band energies (9 atoms, 216 k-points, bands at 121 k-points): 9 s on 16 vCPUs (AMD EPYC).", "r²SCAN single point with density of states (9 atoms, 108 k-points, 864-point k-mesh for the density of states): 42 s on 4 vCPUs (Intel Xeon).", "r²SCAN+SOC single point with density of states (9 atoms, 108 k-points, 864-point k-mesh for the density of states): 21 s on 16 vCPUs (AMD EPYC).", "Together these used 38 vCPU-minutes."]}}